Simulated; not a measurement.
{"material": "amorphous Hf₀.₆Zn₀.₄O₀.₉₇N₀.₄₂ on Si", "family": "amorphous insulators on silicon, germanium and other cubic channels", "design": {"channel": "Si", "host": "Hf", "guest": "Zn", "share": 0.4, "nitrogen": 0.3}, "what": "one periodic stack of amorphous Hf₀.₆Zn₀.₄O₀.₉₇N₀.₄₂ and Si(001), with two interfaces", "formula": "Hf32Zn21N26O62Si88", "method": "A stack is periodic, with two abrupt interfaces on Si(001), and has no native oxide, interlayer, hydrogen or fixed charge. The insulator has just enough extra anions to take the electrons of the faces' cut bonds. The insulator was melted and quenched between the faces by the learned potential PET-MAD, with every mass set to 25 u, under restraints that keep the channel whole, its back bonds free of anions, the anions apart and the film unpolarised. Then r²SCAN relaxed it for up to about eight steps at one k-point, with the channel's inner planes held, and lined up the two sides by the potentials at their atoms. The insulator's edges are medians over 6 cells of the glass alone, which PET-MAD quenched and r²SCAN relaxed. They are from PBE0 with 1/ε∞ of exact exchange, in one snapshot of PET-MAD's zero-point and 300 K vibrations. The channel's edges are HSE06's at r²SCAN's lattice, with the valence edge raised as spin–orbit coupling raises r²SCAN's. The code is our DFT code, but for the channel's lattice and spin–orbit shift and the glass's ε∞, which are VASP's.", "check_against_measurements": {"summary": "This method failed its check, against internal photoemission from one group on 12 channels and photoemission from seven groups on silicon. Between channels, a change in the insulator's conduction edge over the channel's valence edge was 0.68 eV off (root mean square), where 0.5 was allowed and predicting no change gives 0.70. A change of insulator was 0.69 eV off for electrons, against 0.64, and 0.87 for holes, against 0.92. Without silica, both were about twice as far off as predicting no change. Against internal photoemission, the conduction edges of insulators other than silica lay 0.5 eV too low on silicon, on average, and 0.5 eV too high on germanium. Barriers for holes were 0.7 eV too high on average, and Al₂O₃'s and HfO₂'s on silicon 0.9 to 2.3 eV too high. Nine of the alloy channels weren't compared, SiGe among them. The channel's gap, which the barrier for electrons subtracts, is unchecked, as are the density, the permittivity and the bonds.", "properties": {}}, "caveats": ["The potential feels no long-range field, and it sets where the ions near the interface end up, and so the interface's dipole. Melting eight pairs again in r²SCAN moved their mean barriers by up to 0.7 eV, and the standard errors leave that out.", "A stack has a gap if r²SCAN gives it over 0.3 eV at its one k-point. The others are averaged in, and the mean is unsound if they are the majority.", "By our own rule, a cell is partly crystallised if its cations' strongest Bragg peak is over half a perfect crystal's. Glassy ones have 0.15 to 0.4 of it, and some lie between.", "The hybrid's gaps of these glasses can miss those of real films by about 2 eV either way. Silica's is 9.9 eV against a measured 8.9 (Afanas'ev and Stesmans, 2000)."], "against_photoemission": "This very pair wasn't compared. In the check's HfO₂ on Si, the insulator's conduction edge over the channel's valence edge is 0.65 eV below the median of 3 series of measurements (whose values span 0.1 eV), and the barrier for holes is 1.12 eV above the median of 6 series of measurements (whose values span 0.6 eV). In the check's Hf₀.₇Si₀.₃O₂ on Si, the insulator's conduction edge over the channel's valence edge is 0.37 eV below the median of 2 series of measurements (whose values span 0.5 eV), and the barrier for holes is 1.20 eV above the median of 2 series of measurements (whose values span 0.6 eV). In the check's Hf₀.₉Si₀.₁O₂ on Si, the insulator's conduction edge over the channel's valence edge is 0.25 eV below one group's measured value, and the barrier for holes is 0.63 eV above one group's measured value. Nitrogen moves the valence edge, and this design may miss by another amount.", "this_stack": {"electron_barrier_ev": 0.562, "hole_barrier_ev": 2.182, "r2scan_gap_at_one_k_point_ev": 1.141}, "mean_of_all_stacks": {"electron_barrier_ev": 0.796, "hole_barrier_ev": 1.948, "percent_with_a_gap": 60.0}, "partly_crystallised": false, "strongest_bragg_peak_of_the_cations": 0.184, "mean_atom_of_the_channel_faces": {"bonds_to_insulator_anions": 2.0, "bonds_to_insulator_cations": 0.125, "bonds_along_the_face": 0.0, "share_with_under_four_bonds": 0.0}, "largest_force_left_ev_angstrom": 0.106, "quench_ps": 14.4, "structure_from_learned_potential": {"lattice_angstrom": [[10.88, 0.0, 0.0], [0.0, 10.88, 0.0], [0.0, 0.0, 31.749]], "sites_fractional": [["Si", 0.9525, 0.9761, 0.4273], ["Si", 0.2607, 0.2757, 0.4332], ["Si", 0.0352, 0.5197, 0.4292], ["Si", 0.2157, 0.7571, 0.4339], ["Si", 0.5186, 0.0077, 0.4314], ["Si", 0.7218, 0.2182, 0.4274], ["Si", 0.4822, 0.4569, 0.4343], ["Si", 0.7571, 0.765, 0.4244], ["Si", 0.1318, 0.3766, 0.3845], ["Si", 0.37, 0.124, 0.3912], ["Si", 0.1085, 0.8765, 0.3853], ["Si", 0.3778, 0.6312, 0.3941], ["Si", 0.6153, 0.3623, 0.3855], ["Si", 0.8643, 0.1219, 0.3829], ["Si", 0.621, 0.8764, 0.383], ["Si", 0.8754, 0.6184, 0.3881], ["Si", 0.9991, 0.2503, 0.3436], ["Si", 0.2467, 0.0, 0.3455], ["Si", 0.9941, 0.7449, 0.3425], ["Si", 0.2575, 0.5075, 0.3447], ["Si", 0.4915, 0.2413, 0.3429], ["Si", 0.746, 0.9976, 0.3403], ["Si", 0.4949, 0.7463, 0.3441], ["Si", 0.7465, 0.4943, 0.3449], ["Si", 0.125, 0.125, 0.2998], ["Si", 0.375, 0.375, 0.2998], ["Si", 0.125, 0.625, 0.2998], ["Si", 0.375, 0.875, 0.2998], ["Si", 0.625, 0.125, 0.2998], ["Si", 0.875, 0.375, 0.2998], ["Si", 0.625, 0.625, 0.2998], ["Si", 0.875, 0.875, 0.2998], ["Si", 0.0, 0.0, 0.257], ["Si", 0.25, 0.25, 0.257], ["Si", 0.0, 0.5, 0.257], ["Si", 0.25, 0.75, 0.257], ["Si", 0.5, 0.0, 0.257], ["Si", 0.75, 0.25, 0.257], ["Si", 0.5, 0.5, 0.257], ["Si", 0.75, 0.75, 0.257], ["Si", 0.125, 0.375, 0.2142], ["Si", 0.375, 0.125, 0.2142], ["Si", 0.125, 0.875, 0.2142], ["Si", 0.375, 0.625, 0.2142], ["Si", 0.625, 0.375, 0.2142], ["Si", 0.875, 0.125, 0.2142], ["Si", 0.625, 0.875, 0.2142], ["Si", 0.875, 0.625, 0.2142], ["Si", 0.0, 0.25, 0.1713], ["Si", 0.25, 0.0, 0.1713], ["Si", 0.0, 0.75, 0.1713], ["Si", 0.25, 0.5, 0.1713], ["Si", 0.5, 0.25, 0.1713], ["Si", 0.75, 0.0, 0.1713], ["Si", 0.5, 0.75, 0.1713], ["Si", 0.75, 0.5, 0.1713], ["Si", 0.125, 0.125, 0.1285], ["Si", 0.375, 0.375, 0.1285], ["Si", 0.125, 0.625, 0.1285], ["Si", 0.375, 0.875, 0.1285], ["Si", 0.625, 0.125, 0.1285], ["Si", 0.875, 0.375, 0.1285], ["Si", 0.625, 0.625, 0.1285], ["Si", 0.875, 0.875, 0.1285], ["Si", 0.999, 0.9994, 0.0846], ["Si", 0.2491, 0.253, 0.0843], ["Si", 0.9979, 0.4977, 0.0842], ["Si", 0.2489, 0.7552, 0.0852], ["Si", 0.4961, 0.0024, 0.0857], ["Si", 0.7526, 0.2514, 0.0846], ["Si", 0.4988, 0.4989, 0.0862], ["Si", 0.7522, 0.7503, 0.0852], ["Si", 0.1224, 0.3737, 0.0397], ["Si", 0.3768, 0.1297, 0.041], ["Si", 0.1236, 0.8775, 0.0399], ["Si", 0.3753, 0.6264, 0.0447], ["Si", 0.6262, 0.3793, 0.0427], ["Si", 0.8786, 0.1264, 0.0406], ["Si", 0.626, 0.8804, 0.0444], ["Si", 0.8721, 0.6225, 0.0408], ["Si", 0.0176, 0.2301, 0.9947], ["Si", 0.2313, 0.0266, 0.999], ["Si", 0.0206, 0.7237, 0.9993], ["Si", 0.2344, 0.52, 0.0004], ["Si", 0.5269, 0.2349, 0.9999], ["Si", 0.7303, 0.0191, 0.0009], ["Si", 0.5206, 0.7374, 0.004], ["Si", 0.7239, 0.5213, 0.997], ["N", 0.8976, 0.1141, 0.6265], ["Hf", 0.8351, 0.7125, 0.729], ["O", 0.2961, 0.4663, 0.8561], ["O", 0.963, 0.2608, 0.949], ["Hf", 0.9877, 0.5361, 0.5337], ["O", 0.0641, 0.2096, 0.8609], ["Hf", 0.598, 0.5161, 0.6167], ["N", 0.0158, 0.7834, 0.7434], ["N", 0.2904, 0.2214, 0.7975], ["Hf", 0.0691, 0.1687, 0.6685], ["N", 0.7561, 0.4657, 0.9488], ["Hf", 0.0824, 0.8732, 0.691], ["O", 0.0455, 0.3213, 0.63], ["O", 0.4431, 0.9969, 0.5625], ["O", 0.6094, 0.5063, 0.555], ["N", 0.7903, 0.2706, 0.4719], ["Hf", 0.8786, 0.2816, 0.5984], ["N", 0.0821, 0.474, 0.7997], ["O", 0.0638, 0.7751, 0.8297], ["Hf", 0.1676, 0.096, 0.905], ["O", 0.2792, 0.9914, 0.9515], ["Hf", 0.8712, 0.8663, 0.9161], ["Zn", 0.8142, 0.3177, 0.9251], ["O", 0.3944, 0.9696, 0.6422], ["O", 0.2069, 0.7626, 0.6653], ["Hf", 0.6727, 0.3131, 0.8281], ["Hf", 0.7036, 0.3563, 0.5206], ["Hf", 0.8697, 0.7401, 0.5965], ["O", 0.2027, 0.5324, 0.6403], ["Zn", 0.2781, 0.5282, 0.4905], ["N", 0.9835, 0.1943, 0.5488], ["O", 0.4489, 0.7888, 0.9612], ["Zn", 0.1601, 0.1398, 0.7665], ["Zn", 0.2179, 0.8557, 0.8416], ["O", 0.0019, 0.9992, 0.9087], ["Hf", 0.8872, 0.1306, 0.7498], ["O", 0.732, 0.4713, 0.8517], ["Zn", 0.2169, 0.2998, 0.5228], ["O", 0.2963, 0.2423, 0.5718], ["N", 0.0345, 0.2513, 0.7282], ["N", 0.7533, 0.1961, 0.8778], ["Hf", 0.6814, 0.5662, 0.9011], ["O", 0.929, 0.8325, 0.6505], ["O", 0.4976, 0.2818, 0.9521], ["N", 0.4973, 0.5633, 0.8967], ["O", 0.7323, 0.3864, 0.6333], ["Hf", 0.3576, 0.057, 0.6949], ["N", 0.3063, 0.4831, 0.9559], ["O", 0.0272, 0.6486, 0.588], ["Zn", 0.8731, 0.8291, 0.5038], ["Zn", 0.176, 0.0258, 0.4833], ["Hf", 0.1357, 0.6488, 0.7821], ["O", 0.2962, 0.7188, 0.8093], ["Zn", 0.4088, 0.601, 0.8446], ["Zn", 0.4326, 0.9352, 0.9259], ["O", 0.0194, 0.0416, 0.7866], ["Zn", 0.4477, 0.2555, 0.7703], ["Zn", 0.0793, 0.5473, 0.6811], ["Hf", 0.2593, 0.3611, 0.6195], ["N", 0.2879, 0.2381, 0.89], ["Hf", 0.185, 0.334, 0.8363], ["O", 0.624, 0.6373, 0.985], ["Zn", 0.4485, 0.3182, 0.6791], ["O", 0.1731, 0.4714, 0.5387], ["N", 0.8603, 0.8635, 0.4471], ["N", 0.1729, 0.211, 0.4733], ["O", 0.8547, 0.6707, 0.5323], ["Hf", 0.9648, 0.4019, 0.7578], ["O", 0.9894, 0.0534, 0.4707], ["O", 0.4861, 0.1805, 0.7142], ["O", 0.8376, 0.9296, 0.855], ["O", 0.1807, 0.0113, 0.5489], ["O", 0.5196, 0.2977, 0.8662], ["N", 0.3501, 0.3917, 0.4554], ["Zn", 0.6037, 0.1729, 0.9158], ["O", 0.3212, 0.7897, 0.5774], ["N", 0.6661, 0.9361, 0.6177], ["O", 0.6309, 0.127, 0.9849], ["O", 0.5047, 0.6822, 0.6388], ["O", 0.1288, 0.6248, 0.9903], ["O", 0.9684, 0.7618, 0.9532], ["O", 0.1303, 0.1314, 0.9809], ["Hf", 0.7924, 0.9804, 0.6645], ["O", 0.479, 0.9371, 0.4741], ["Hf", 0.9388, 0.8805, 0.8017], ["N", 0.5767, 0.1353, 0.8034], ["O", 0.7862, 0.0054, 0.7831], ["Hf", 0.6156, 0.016, 0.7514], ["O", 0.5881, 0.8856, 0.8058], ["O", 0.83, 0.2906, 0.7817], ["O", 0.5803, 0.4664, 0.4764], ["N", 0.2697, 0.2084, 0.6577], ["O", 0.6931, 0.5794, 0.7168], ["O", 0.9984, 0.4484, 0.4738], ["N", 0.5309, 0.0262, 0.8885], ["Hf", 0.3991, 0.1348, 0.8497], ["Zn", 0.6784, 0.7398, 0.8287], ["Zn", 0.9157, 0.1334, 0.8774], ["N", 0.4493, 0.6983, 0.7256], ["O", 0.4173, 0.4571, 0.7175], ["Zn", 0.6408, 0.0699, 0.5805], ["O", 0.7343, 0.1086, 0.71], ["O", 0.1889, 0.0186, 0.7156], ["O", 0.7703, 0.953, 0.9569], ["O", 0.1363, 0.6245, 0.4505], ["Zn", 0.1937, 0.702, 0.6057], ["N", 0.2699, 0.9992, 0.8637], ["O", 0.5596, 0.7778, 0.5486], ["Hf", 0.6667, 0.0192, 0.8449], ["O", 0.753, 0.6317, 0.6259], ["O", 0.6182, 0.1167, 0.4433], ["N", 0.4344, 0.4291, 0.6317], ["O", 0.2041, 0.5922, 0.7272], ["Zn", 0.5846, 0.7589, 0.6933], ["O", 0.4433, 0.9549, 0.7392], ["N", 0.9322, 0.5351, 0.7111], ["Hf", 0.0076, 0.0327, 0.5782], ["Hf", 0.501, 0.8458, 0.6047], ["Hf", 0.9731, 0.2389, 0.4886], ["Hf", 0.344, 0.6062, 0.6853], ["Zn", 0.8087, 0.4856, 0.6734], ["O", 0.5691, 0.3825, 0.7803], ["O", 0.8157, 0.7329, 0.7897], ["O", 0.6785, 0.7065, 0.4635], ["Zn", 0.4411, 0.798, 0.7769], ["O", 0.9005, 0.8957, 0.559], ["O", 0.4006, 0.6612, 0.4995], ["O", 0.1305, 0.0163, 0.6293], ["O", 0.545, 0.6388, 0.8068], ["N", 0.7195, 0.8558, 0.7102], ["Zn", 0.398, 0.6282, 0.9412], ["N", 0.8637, 0.4118, 0.5469], ["O", 0.6933, 0.2238, 0.5632], ["O", 0.7454, 0.7363, 0.8885], ["Hf", 0.5803, 0.6379, 0.5088], ["Hf", 0.3734, 0.8474, 0.5172], ["Hf", 0.3939, 0.3904, 0.9082], ["O", 0.9595, 0.0258, 0.7], ["Hf", 0.5467, 0.546, 0.7523], ["Hf", 0.2951, 0.0666, 0.5944], ["N", 0.2288, 0.8527, 0.4764]]}, "structure_after_r2scan": {"lattice_angstrom": [[10.88, 0.0, 0.0], [0.0, 10.88, 0.0], [0.0, 0.0, 31.749]], "sites_fractional": [["Si", 0.955, 0.9791, 0.4266], ["Si", 0.2616, 0.2738, 0.4301], ["Si", 0.0386, 0.5195, 0.4282], ["Si", 0.2175, 0.7573, 0.4327], ["Si", 0.5228, 0.0099, 0.4308], ["Si", 0.725, 0.2195, 0.4274], ["Si", 0.482, 0.4555, 0.4344], ["Si", 0.7622, 0.7649, 0.424], ["Si", 0.1327, 0.3781, 0.3831], ["Si", 0.3743, 0.1237, 0.3904], ["Si", 0.1109, 0.8787, 0.3852], ["Si", 0.3806, 0.6315, 0.3949], ["Si", 0.6169, 0.3632, 0.3858], ["Si", 0.8659, 0.1238, 0.3826], ["Si", 0.6236, 0.8762, 0.3834], ["Si", 0.8779, 0.6181, 0.388], ["Si", 0.9997, 0.2512, 0.3429], ["Si", 0.2485, 0.0006, 0.3447], ["Si", 0.9956, 0.7463, 0.3423], ["Si", 0.2597, 0.5092, 0.3441], ["Si", 0.4941, 0.2427, 0.3424], ["Si", 0.7469, 0.998, 0.3402], ["Si", 0.4964, 0.7472, 0.3441], ["Si", 0.7476, 0.4949, 0.3447], ["Si", 0.125, 0.125, 0.2998], ["Si", 0.375, 0.375, 0.2998], ["Si", 0.125, 0.625, 0.2998], ["Si", 0.375, 0.875, 0.2998], ["Si", 0.625, 0.125, 0.2998], ["Si", 0.875, 0.375, 0.2998], ["Si", 0.625, 0.625, 0.2998], ["Si", 0.875, 0.875, 0.2998], ["Si", 0.0, 0.0, 0.257], ["Si", 0.25, 0.25, 0.257], ["Si", 0.0, 0.5, 0.257], ["Si", 0.25, 0.75, 0.257], ["Si", 0.5, 0.0, 0.257], ["Si", 0.75, 0.25, 0.257], ["Si", 0.5, 0.5, 0.257], ["Si", 0.75, 0.75, 0.257], ["Si", 0.125, 0.375, 0.2142], ["Si", 0.375, 0.125, 0.2142], ["Si", 0.125, 0.875, 0.2142], ["Si", 0.375, 0.625, 0.2142], ["Si", 0.625, 0.375, 0.2142], ["Si", 0.875, 0.125, 0.2142], ["Si", 0.625, 0.875, 0.2142], ["Si", 0.875, 0.625, 0.2142], ["Si", 0.0, 0.25, 0.1713], ["Si", 0.25, 0.0, 0.1713], ["Si", 0.0, 0.75, 0.1713], ["Si", 0.25, 0.5, 0.1713], ["Si", 0.5, 0.25, 0.1713], ["Si", 0.75, 0.0, 0.1713], ["Si", 0.5, 0.75, 0.1713], ["Si", 0.75, 0.5, 0.1713], ["Si", 0.125, 0.125, 0.1285], ["Si", 0.375, 0.375, 0.1285], ["Si", 0.125, 0.625, 0.1285], ["Si", 0.375, 0.875, 0.1285], ["Si", 0.625, 0.125, 0.1285], ["Si", 0.875, 0.375, 0.1285], ["Si", 0.625, 0.625, 0.1285], ["Si", 0.875, 0.875, 0.1285], ["Si", 0.0014, 0.9974, 0.0849], ["Si", 0.2495, 0.2526, 0.0844], ["Si", 0.9998, 0.4963, 0.0844], ["Si", 0.251, 0.7535, 0.0852], ["Si", 0.498, 0.0012, 0.0858], ["Si", 0.7538, 0.2505, 0.0849], ["Si", 0.4997, 0.4986, 0.0863], ["Si", 0.7534, 0.7492, 0.0853], ["Si", 0.1245, 0.3736, 0.0391], ["Si", 0.3796, 0.13, 0.0416], ["Si", 0.127, 0.8764, 0.0398], ["Si", 0.3774, 0.6259, 0.0443], ["Si", 0.6284, 0.3792, 0.043], ["Si", 0.8815, 0.1252, 0.0414], ["Si", 0.6277, 0.8793, 0.0442], ["Si", 0.8753, 0.6225, 0.0412], ["Si", 0.0199, 0.2272, 0.9951], ["Si", 0.2359, 0.0266, 0.9998], ["Si", 0.0256, 0.7214, 0.9997], ["Si", 0.2389, 0.5188, 1.0], ["Si", 0.5308, 0.2336, 0.0004], ["Si", 0.7351, 0.0181, 0.0017], ["Si", 0.5224, 0.7378, 0.0032], ["Si", 0.7266, 0.5222, 0.9982], ["N", 0.9055, 0.1191, 0.6254], ["Hf", 0.8568, 0.7163, 0.7287], ["O", 0.3081, 0.4649, 0.8555], ["O", 0.9624, 0.255, 0.9491], ["Hf", 0.007, 0.535, 0.5333], ["O", 0.0776, 0.2116, 0.862], ["Hf", 0.6138, 0.5208, 0.6143], ["N", 0.0342, 0.7903, 0.7425], ["N", 0.3059, 0.2211, 0.797], ["Hf", 0.0844, 0.1788, 0.6665], ["N", 0.7605, 0.4674, 0.9499], ["Hf", 0.098, 0.8819, 0.6895], ["O", 0.0508, 0.3313, 0.6304], ["O", 0.4403, 0.9899, 0.56], ["O", 0.6313, 0.5192, 0.553], ["N", 0.7985, 0.2752, 0.4708], ["Hf", 0.892, 0.2893, 0.5973], ["N", 0.0974, 0.4744, 0.7982], ["O", 0.0817, 0.778, 0.8295], ["Hf", 0.1816, 0.0938, 0.9052], ["O", 0.2878, 0.9931, 0.9526], ["Hf", 0.8808, 0.8692, 0.9168], ["Zn", 0.8146, 0.3206, 0.9254], ["O", 0.4064, 0.9768, 0.6404], ["O", 0.2233, 0.7684, 0.6651], ["Hf", 0.6833, 0.3156, 0.8275], ["Hf", 0.7156, 0.3626, 0.5197], ["Hf", 0.8909, 0.739, 0.5953], ["O", 0.2314, 0.5316, 0.6408], ["Zn", 0.2809, 0.5336, 0.4881], ["N", 0.9916, 0.1956, 0.5484], ["O", 0.4528, 0.7869, 0.9597], ["Zn", 0.1766, 0.1415, 0.7648], ["Zn", 0.2391, 0.8508, 0.8426], ["O", 0.0146, 0.9989, 0.9089], ["Hf", 0.9039, 0.1326, 0.7496], ["O", 0.7462, 0.4687, 0.8535], ["Zn", 0.2523, 0.3025, 0.5149], ["O", 0.3104, 0.2391, 0.5666], ["N", 0.0508, 0.2565, 0.7276], ["N", 0.7635, 0.1949, 0.8782], ["Hf", 0.6917, 0.568, 0.9015], ["O", 0.9468, 0.839, 0.6488], ["O", 0.504, 0.2789, 0.952], ["N", 0.508, 0.5608, 0.8971], ["O", 0.7487, 0.3957, 0.6323], ["Hf", 0.3747, 0.0671, 0.6926], ["N", 0.3116, 0.4797, 0.9554], ["O", 0.0437, 0.6407, 0.5908], ["Zn", 0.8819, 0.8335, 0.5028], ["Zn", 0.1766, 0.0253, 0.4814], ["Hf", 0.1508, 0.6512, 0.7823], ["O", 0.3139, 0.718, 0.8086], ["Zn", 0.4263, 0.5964, 0.8437], ["Zn", 0.4345, 0.9341, 0.9227], ["O", 0.0368, 0.0434, 0.7856], ["Zn", 0.4648, 0.2523, 0.7689], ["Zn", 0.1027, 0.5403, 0.6805], ["Hf", 0.283, 0.3654, 0.6131], ["N", 0.3008, 0.2361, 0.8889], ["Hf", 0.1981, 0.3332, 0.8357], ["O", 0.6278, 0.6375, 0.986], ["Zn", 0.4716, 0.3278, 0.6736], ["O", 0.1911, 0.4685, 0.5395], ["N", 0.8632, 0.866, 0.4459], ["N", 0.1763, 0.208, 0.4705], ["O", 0.8851, 0.6751, 0.5315], ["Hf", 0.9774, 0.4048, 0.7566], ["O", 0.9899, 0.0547, 0.4706], ["O", 0.4964, 0.1958, 0.7108], ["O", 0.8501, 0.9257, 0.8549], ["O", 0.1863, 0.008, 0.5476], ["O", 0.5309, 0.2963, 0.8655], ["N", 0.3499, 0.3876, 0.4558], ["Zn", 0.6148, 0.1679, 0.9172], ["O", 0.3308, 0.7851, 0.5773], ["N", 0.6748, 0.9425, 0.6188], ["O", 0.6352, 0.1257, 0.9857], ["O", 0.5184, 0.687, 0.6377], ["O", 0.1332, 0.6229, 0.989], ["O", 0.9712, 0.7604, 0.9539], ["O", 0.1349, 0.1313, 0.9815], ["Hf", 0.8081, 0.9838, 0.6643], ["O", 0.4776, 0.9375, 0.4726], ["Hf", 0.9557, 0.884, 0.8023], ["N", 0.5921, 0.1362, 0.8026], ["O", 0.805, 0.0089, 0.7836], ["Hf", 0.6349, 0.0122, 0.7514], ["O", 0.6068, 0.8864, 0.8051], ["O", 0.8439, 0.2929, 0.7813], ["O", 0.5765, 0.4657, 0.4769], ["N", 0.2799, 0.2137, 0.6527], ["O", 0.7147, 0.5827, 0.7178], ["O", 0.0103, 0.4462, 0.4734], ["N", 0.545, 0.0235, 0.8878], ["Hf", 0.4143, 0.1366, 0.849], ["Zn", 0.6968, 0.7406, 0.8285], ["Zn", 0.9297, 0.1441, 0.8832], ["N", 0.4722, 0.7102, 0.7263], ["O", 0.4449, 0.4738, 0.7089], ["Zn", 0.684, 0.0801, 0.5849], ["O", 0.7493, 0.1094, 0.7104], ["O", 0.2068, 0.0267, 0.7135], ["O", 0.7795, 0.958, 0.957], ["O", 0.1383, 0.6255, 0.4499], ["Zn", 0.2103, 0.694, 0.6056], ["N", 0.2884, 0.9953, 0.8655], ["O", 0.5678, 0.7806, 0.5468], ["Hf", 0.6839, 0.0239, 0.8456], ["O", 0.7708, 0.6399, 0.6265], ["O", 0.6228, 0.1174, 0.4443], ["N", 0.4607, 0.4157, 0.6214], ["O", 0.2251, 0.6, 0.7282], ["Zn", 0.6066, 0.7617, 0.69], ["O", 0.4608, 0.9653, 0.737], ["N", 0.9535, 0.5392, 0.71], ["Hf", 0.0151, 0.0346, 0.5772], ["Hf", 0.5106, 0.8534, 0.6017], ["Hf", 0.9825, 0.2405, 0.4881], ["Hf", 0.3588, 0.6299, 0.686], ["Zn", 0.8272, 0.4987, 0.6712], ["O", 0.5787, 0.3877, 0.7801], ["O", 0.8358, 0.7338, 0.7895], ["O", 0.6887, 0.7036, 0.4639], ["Zn", 0.4605, 0.802, 0.778], ["O", 0.9041, 0.8998, 0.559], ["O", 0.4007, 0.6652, 0.4982], ["O", 0.1386, 0.0221, 0.6283], ["O", 0.5635, 0.6381, 0.8066], ["N", 0.7391, 0.8588, 0.7109], ["Zn", 0.4013, 0.6263, 0.9401], ["N", 0.8768, 0.4165, 0.5458], ["O", 0.7069, 0.2327, 0.5627], ["O", 0.7556, 0.7371, 0.8894], ["Hf", 0.5801, 0.6408, 0.5069], ["Hf", 0.372, 0.8505, 0.5163], ["Hf", 0.4038, 0.3893, 0.9085], ["O", 0.9756, 0.0334, 0.6988], ["Hf", 0.5643, 0.5508, 0.7505], ["Hf", 0.302, 0.0697, 0.5924], ["N", 0.2263, 0.8515, 0.4758]]}, "definitions": "The barrier for holes is the channel's valence edge less the insulator's, and that for electrons is the insulator's conduction edge less the channel's. By our own rule, the glass's valence edge passes over one filled level for every 20 anions, which in oxides usually puts it 0.2 to 0.7 eV under the highest, and with nitrogen can put it further. Its conduction edge passes over up to as many empty levels that are spread over fewer than ten atoms.", "run_times": ["r²SCAN and HSE06 on the channel's crystal in our DFT code (8 atoms): 26 s on 16 vCPUs (Intel Xeon).", "melt, quench and vibrations of the glass with PET-MAD, 6 runs (115 atoms): 2,425 to 2,630 s each on 4 vCPUs (AMD EPYC).", "r²SCAN relaxation of the glass in our DFT code, 6 runs (115 atoms): 299 to 652 s each on 16 vCPUs (AMD EPYC, Intel Xeon).", "levels of the glass in our DFT code, once with HSE06 and twice with dielectric-dependent PBE0, 6 runs (115 atoms): 598 to 2,088 s each on 16 vCPUs (AMD EPYC, Intel Xeon).", "melt and quench of the insulator on the channel with PET-MAD, 10 runs (229 atoms): 528 to 1,390 s each on 16 vCPUs (AMD EPYC, Intel Xeon).", "r²SCAN relaxation of the stack in our DFT code, 10 runs (229 atoms): 184 to 527 s each on 16 vCPUs (AMD EPYC, Intel Xeon)."]}